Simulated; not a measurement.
{"formula": "InCl3", "space_group": "C2/m", "property": "relaxed structure and ground state", "method": {"name": "HSEsol", "program": "dft", "in_general": "The crystal is relaxed with density functional theory in a plane-wave PAW code, using HSEsol, a hybrid of PBEsol with a quarter of exact exchange at short range, with spin. DFT starts from a learned potential's guess (PET-MAD or PET-OMat) where that lies near the starting structure, and from the starting structure too where the guess goes far. A few collinear magnetic orders are tried wherever a moment survives, and the relaxation keeps the starting symmetry unless such an order lowers it. All this is at 0 K, for perfectly ordered crystals, without zero-point energy, spin–orbit coupling, a Hubbard U or long-range dispersion forces. Here r²SCAN relaxes each crystal first and searches its magnetic orders. HSEsol then relaxes it again on a coarser k-mesh, and its energy is corrected to the usual mesh by the change that r²SCAN shows between the two. In HSE06, where we tested it, that leaves an error of about 2 meV per atom in an insulator, and up to 20 in a metal. Where both functionals give a crystal no moments and a gap of over 0.15 eV, and r²SCAN shows that the coarser mesh displaces its structure, that is corrected in the same way.", "caveats": ["HSEsol keeps HSE06's screening length, which HSE06's authors chose partly by its agreement with 13 solids' measured band gaps, and this crystal may have been among them."]}, "values": {"volume_Å3_per_atom": 28.66, "density_g_per_cm3": 3.2, "formation_energy_eV_per_atom": -1.272, "band_gap_eV": 5.16, "least_direct_gap_eV": 5.24, "magnetic_order": "none"}, "structure": {"cell": {"a": 6.431, "b": 11.133, "c": 6.704, "beta": 107.2}, "sites": [["In", "4g", 0, 0.1666, 0], ["Cl", "4i", 0.2094, 0, 0.2237], ["Cl", "8j", 0.2518, 0.1794, 0.7769]], "relaxed_in": "HSEsol", "starting_structure": "a calculated one from the Materials Cloud three-dimensional crystals database, as copied in the data set Massive Atomic Diversity", "before_relaxation": {"space_group": "C2/m", "cell": {"a": 6.454, "b": 11.174, "c": 6.597, "beta": 108.52}, "sites": [["In", "4g", 0, 0.1666, 0], ["Cl", "4i", 0.2167, 0, 0.2319], ["Cl", "8j", 0.2466, 0.1786, 0.7694]]}}, "notes_on_the_results": {"notes": ["Relaxed InCl₃: space group C2/m, 8 atoms in the primitive cell, 28.66 Å³ per atom, 3.20 g/cm³", "Neighbours: In has 6 Cl at 2.51 Å [InCl₆ octahedron, angles 85 to 94°]. Cl1 has 2 In at 2.51 Å (95° apart). Cl2 has 2 In at 2.51 Å (95° apart). The shortest In–In distance is 3.71 Å.", "The strongest bonds, judged by their lengths, form layers, and the shortest contact between those is Cl–Cl at 4.03 Å.", "Formation energy: −1.272 eV per atom, from tetragonal In (space group I4/mmm) and Cl₂ molecules.", "Magnetism: no moments.", "r²SCAN had relaxed the crystal to 28.10 Å³ per atom.", "Band gap (HSEsol): 5.16 eV, indirect, from a point near k = (0.3, 0, 0.39) to Γ. The least direct gap is 5.24 eV, at Γ. On this structure r²SCAN's gap is 4.49 eV, from the zone-boundary point k = (0, 1, 0) to Γ, and its least direct gap is 4.58 eV. Here k is in the reciprocal axes of the conventional cell."]}, "run_times": {"this_calculation": ["r²SCAN single point, 3 runs (8 atoms): from 6 s (18 k-points) to 15 s (192 k-points) on 4 vCPUs (Intel Xeon), summing to 29 s.", "r²SCAN relaxation (8 atoms, 36 k-points, 6 steps): 9 s on 4 vCPUs (Intel Xeon).", "r²SCAN relaxation (8 atoms, 192 k-points, 2 steps): 7 s on 16 vCPUs (AMD EPYC).", "HSEsol relaxation (8 atoms, 18 k-points, 9 steps): 94 s on 16 vCPUs (AMD EPYC).", "r²SCAN single point with band energies, 2 runs (8 atoms, 36 k-points): 9 s (bands at 41 k-points) and 17 s (bands at 97 k-points) on 4 vCPUs (Intel Xeon).", "HSEsol single point with band energies (8 atoms, 3×3×3 k-mesh, bands at 6 k-points): 28 s on 16 vCPUs (AMD EPYC).", "Together these used 39 vCPU-minutes."]}}